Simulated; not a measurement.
{"formula": "Ti2Ni2AlBi", "space_group": "I-42d", "property": "point defect", "of": {"defect": "Ti vacancy"}, "method": {"name": "HSE06 supercell at one k-point, with the atoms held where r²SCAN left them after a search in PBEsol, and corrected for its size", "program": "VASP 6.6.1, with our DFT code for the band gap and the permittivities, our DFT code for the step to the valence-band top, and pydefect 0.10.1 for the correction", "known_error": "This sort of defect wasn't checked systematically, but donors' levels deeper than 0.1 eV were 0.3 eV from measured ones on average, and anion vacancies' 0.5 eV. Any check of this hybrid's levels against measurement, here or in the notes, used r²SCAN's step from the supercell's highest filled level to the valence-band top. None was repeated with the hybrid's own step, which is used here. That step is calculated in our DFT code, and is taken to be the same in VASP."}, "notes": ["Each charge's spin was chosen at a k-point that splits degenerate levels, and in PBEsol unless another came close there, so a higher one may be the true one.", "The remaining notes are on the crystal's structure and ground state.", "Without spin–orbit coupling, the gap in r²SCAN of a compound of Pb, Bi or Po can be far wider than the real one, as it is in PbTe and Bi₂Te₃."], "caution": "Some of these results are doubtful; see the notes after them.", "structure": {"cell": {"a": 5.872, "c": 11.739}, "sites": [["Ti", "8c", 0, 0, 0.2409], ["Ni", "8d", 0.2318, 0.25, 0.125], ["Al", "4a", 0, 0, 0], ["Bi", "4b", 0, 0, 0.5]], "relaxed_in": "r²SCAN", "starting_structure": "a calculated one from the Open Quantum Materials Database"}, "values": {"host_band_gap_eV": 0.66, "stable_charges": null, "transition_levels": [{"charges": "+2/+1", "above_valence_band_eV": null, "below_conduction_band_eV": null}, {"charges": "+1/0", "above_valence_band_eV": null, "below_conduction_band_eV": null}, {"charges": "0/-1", "above_valence_band_eV": null, "below_conduction_band_eV": null}, {"charges": "-1/-3", "above_valence_band_eV": null, "below_conduction_band_eV": null}, {"charges": "-3/-4", "above_valence_band_eV": 0.6, "below_conduction_band_eV": 0.06}]}, "ground_state": {"method": "r²SCAN", "program": "our DFT code", "energy_above_hull_meV_per_atom": 49, "magnetic_order": "none"}, "notes_on_the_results": {"notes": ["Charges from +4 to −4 were calculated, in a supercell of 60 atoms whose images lie 11.0 Å apart. There, at one mean-value k-point, away from Γ, VASP relaxed 24 defect structures with PBEsol, and then, with r²SCAN, the best at each charge that the defect held. A relaxation stops, often at its first step in the second functional, once it is predicted to gain under 4 meV more in the first or 8 meV in the second, and that gain is counted. One that runs out of steps may have up to 50 meV left. The size correction (after Kumagai and Oba) uses a static permittivity of 30.", "VASP then ran HSE06 on nine of the defect's structures and on the perfect cell, with the atoms held. Those are the states that were stable in r²SCAN or might become so, and the hybrid hasn't tested any other charge. The valence-band top is the perfect cell's highest level, moved by HSE06's own step from its k-point to the true top, and the gap of 0.7 eV is HSE06's by our DFT code. These values leave out spin–orbit coupling, which hardly changes the ground state's gap. The step from the perfect cell's highest filled level to the valence-band top is 0.19 eV, by two HSE06 runs in our DFT code on r²SCAN's structures: the perfect supercell at its one k-point, and the crystal's own cell on a k-mesh. Having only one k-point shifts that level, usually downwards through the exact exchange, and counting the step from it cancels that error.", "At a charge of −2 it was run only without spin, between two states that have spin. So a lower state there may have been missed, and the level that skips it isn't settled.", "A charge of +3 isn't counted, since its last carriers may belong to the host, and stay near the defect only in so small a cell. But it may be a real state of the defect.", "A carrier that is widely spread in r²SCAN isn't shown to be localised in the hybrid. In so small a cell its exchange with itself and the size correction then make its level too deep, so that isn't settled. In our tests such acceptors came out 0.15 to 0.35 eV deeper than measured.", "As the Fermi level rises through the gap, the defect's charge seems to go from +3 to +2, then +1, then 0, then −1, then −3, then −4. (+3/+2) isn't settled, and came out 0.02 eV above the valence-band top and 0.64 eV below the conduction-band bottom. (+2/+1) isn't settled, and came out 0.12 eV above the valence-band top and 0.54 eV below the conduction-band bottom. (+1/0) isn't settled, and came out 0.22 eV above the valence-band top and 0.44 eV below the conduction-band bottom. (0/−1) isn't settled, and came out 0.28 eV above the valence-band top and 0.38 eV below the conduction-band bottom. (−1/−3) isn't settled, and came out 0.47 eV above the valence-band top and 0.19 eV below the conduction-band bottom. It takes more than one electron at once, but there the charge −2 lies 0.05 eV higher, so near that a negative U isn't shown. (−3/−4) lies 0.60 eV above the valence-band top and 0.06 eV below the conduction-band bottom.", "Counting from the valence-band top, the study from r²SCAN's energies, in the same gap, has (+2/0) at 0.17 eV; (0/−1) at 0.21 eV; (−1/−2) at 0.51 eV; (−2/−3) at 0.55 eV. Not all of that study's levels are settled.", "At a charge of 0, with two unpaired electrons and 55% of the atoms' spin on two Ni and four Ti, its 4 nearest Ni (at first 2.42 to 2.67 Å away) move about 0.05 Å outwards, its 3 nearest Al (at first 2.83 to 2.94 Å away) move about 0.05 Å outwards, and its 2 nearest Bi (at first 2.94 Å away) move about 0.1 Å inwards. At a charge of −1, with one unpaired electron and 56% of the atoms' spin on six Ti, its 4 nearest Ni (at first 2.42 to 2.67 Å away) move about 0.1 Å outwards, its 3 nearest Al (at first 2.83 to 2.94 Å away) move by under 0.05 Å on average, and its 2 nearest Bi (at first 2.94 Å away) move about 0.15 Å inwards. At a charge of +1, with one unpaired electron and 57% of the atoms' spin on two Ni and one Ti, its 4 nearest Ni (at first 2.42 to 2.67 Å away) move by under 0.05 Å on average, its 3 nearest Al (at first 2.83 to 2.94 Å away) move about 0.1 Å outwards, and its 2 nearest Bi (at first 2.94 Å away) move about 0.1 Å inwards. At a charge of +2, its 4 nearest Ni (at first 2.42 to 2.67 Å away) move about 0.05 Å inwards, its 3 nearest Al (at first 2.83 to 2.94 Å away) move about 0.1 Å outwards, and its 2 nearest Bi (at first 2.94 Å away) move about 0.05 Å inwards. At a charge of −3, with one unpaired electron and 54% of the atoms' spin on five Ti and two Ni, its 4 nearest Ni (at first 2.42 to 2.67 Å away) move about 0.15 Å outwards, its 3 nearest Al (at first 2.83 to 2.94 Å away) move about 0.05 Å inwards, and its 2 nearest Bi (at first 2.94 Å away) move about 0.2 Å inwards.", "This method has missed carriers that trap themselves on low-spin Co in its oxides, so it may miss one on Ni here, and a level near a band edge may in truth be deeper. That near the valence-band top, and at so high a charge, (+3/+2) and (+2/+1) may not lie in the gap at all, given the error of the correction for the cell's size. That near the conduction-band bottom, and at so high a charge, (−1/−3) and (−3/−4) may not lie in the gap at all, given the error of the correction for the cell's size.", "In r²SCAN another spin lay about as low at a charge of −2. The hybrid wasn't run with that spin, so such a charge may be more stable than it seems here."]}, "run_times": {"this_property": ["Our DFT code, r²SCAN single point (12 atoms, 75 k-points): 6 s on 4 vCPUs (AMD EPYC).", "Our DFT code, HSE06 single point with band energies (12 atoms, 75 k-points, bands at 3 k-points): 64 s on 16 vCPUs (AMD EPYC).", "Our DFT code, r²SCAN single point with band energies (12 atoms, 5×5×5 k-mesh, bands at 4 k-points): 17 s on 4 vCPUs (Intel Xeon).", "Our DFT code, r²SCAN DFPT Γ-point phonons, permittivity and Born charges with their ground state (12 atoms, 200 k-points, further k-points of its own for the field's response): 92 s on 16 vCPUs (AMD EPYC).", "pydefect, finite-size charge corrections, 40 runs: 2 to 5 s each on 4 vCPUs (AMD EPYC), summing to 2.3 min.", "Our DFT code, HSE06 single point of the perfect supercell for the step to the valence-band top (60 atoms, 1 k-point): 39 s on 16 vCPUs (Intel Xeon).", "Our DFT code, HSE06 single point with band edges for the step to the valence-band top (12 atoms, 125 k-points): 46 s on 16 vCPUs (Intel Xeon).", "Its runs, timed or not, include those on the perfect crystal, and the semilocal search for the defect's structures."]}}